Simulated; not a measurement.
{"formula": "AlCr2Se4", "space_group": "Fd-3m", "property": "surface energy and work function", "of": {"face": "(1 0 0)", "terminations": ["half a plane of Al, with Cr2Se4 at 1.33 Å beneath it as cut", "half a plane of Al, with Cr2Se4 at 1.33 Å beneath it as cut"]}, "method": {"name": "r²SCAN on a slab", "program": "dft", "known_error": "In our r²SCAN tests on four faces of Fe and Ni, work functions were 0.25 to 1.0 eV too low, and Fe's mean surface energy matched measurement; other magnets' are untested."}, "notes": ["The slab was started in the crystal's magnetic order, and no other was tried at the face.", "The surface stress is rough: in our test on one face of a metal, it went from 0.8 to 1.9 N/m with the mesh and the thickness.", "The moments are sizes, for each element's outermost atoms, however deep those lie. Each is within a sphere whose radius is about 0.4 of its atom's shortest bond, so a change in that bond at the face changes the value by that alone.", "The cut leaves half of one plane on each side, and a face that ends in a whole plane can have very different values.", "The cut breaks 7.1 Cr–Se (2.58 Å) and 3.5 Al–Se (2.43 Å) bonds per nm², for the two new faces together.", "The slab's two sides end in the same planes, but their atoms may lie differently, so its energy and stress are their means, and any pair of numbers has one for each.", "The slab is bare and stoichiometric. A learned potential (PET-OMat) chose its cut and starting positions, from which r²SCAN relaxed it, with its middle held. A reconstruction may have been missed, and no other thickness was tried.", "The remaining notes are on the crystal's structure and ground state.", "Without a U, r²SCAN can turn an insulating sulfide or selenide with moments into a metal, as r²SCAN did GaV₄S₈ in our tests, though most such metals had no gap in HSE06 either.", "r²SCAN can give a metal moments that are too large, or that the real one lacks, and can choose the wrong order."], "structure": {"origin_choice": 2, "cell": {"a": 10.616}, "sites": [["Al", "8a", 0.125, 0.125, 0.125], ["Cr", "16d", 0.5, 0.5, 0.5], ["Se", "32e", 0.257, 0.257, 0.257]], "relaxed_in": "r²SCAN", "starting_structure": "a calculated one from the Alexandria database", "slab": {"atoms": 56, "thickness_A": 10.6, "surface_cell": {"a": 7.51, "b": 15.01, "gamma": 90.0}}}, "values": {"mean_surface_energy_J_per_m2": 0.61, "work_function_eV": [4.82, 4.84], "mean_tensile_surface_stress_averaged_over_directions_N_per_m": 1.8, "outer_atoms_move_out_from_slab_middle_A": [{"Al": 0.22}, {"Al": 0.21}], "moment_within_spheres_of_topmost_atoms_μB": [{"Cr": 3.19}, {"Cr": 3.19}], "their_moment_within_spheres_in_the_crystal_μB": [{"Cr": 3.28}, {"Cr": 3.28}]}, "ground_state": {"method": "r²SCAN", "program": "dft", "energy_above_hull_meV_per_atom": 32, "magnetic_order": "ferromagnetic"}, "notes_on_the_results": {"notes": ["Another cut of this face gives 0.62 J/m², as the mean of its two sides."]}, "run_times": {"this_property": ["The learned potential PET-OMat, first guess at the structure, which DFT may not use (14 atoms): 9 s on 4 vCPUs (AMD EPYC).", "The learned potential PET-OMat, screening and relaxations of candidate slabs, 4 runs: from 1.8 min (at most 103 atoms, 1 face) to 2.6 min (at most 96 atoms, 7 faces) on 16 vCPUs, summing to 8.0 min.", "r²SCAN relaxation in a fixed cell, 5 runs (spin-polarised, cell with vacuum): from 71 s (28 atoms, 25 k-points, 5 steps) to 4.2 min (56 atoms, 15 k-points, 6 steps) on 16 vCPUs, summing to 11 min.", "r²SCAN single point, 10 runs (spin-polarised): from 43 s (14 atoms, 864 k-points) to 2.9 min (28 atoms, 440 k-points) on 16 vCPUs, summing to 18 min.", "Together these used 10 vCPU-hours.", "These runs were for 5 cuts of its faces together."]}}